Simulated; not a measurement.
{"formula": "InTiTe2", "space_group": "P-3m1", "property": "electric field gradients and quadrupole couplings", "method": {"name": "r²SCAN+rVV10", "program": "dft", "known_error": "In our tests on 74 crystals, none a known magnet or with a U, 83 quadrupole couplings lay typically 10% from the measured ones, but small ones can be far off, and in four salts with nearly degenerate d orbitals Fe's Mössbauer splittings were mostly 1.6 to 3 times too large."}, "notes": ["The gradients are for atoms at rest. Vzz is the tensor's principal value of largest size. A coupling is the size of eQVzz/h, for the isotope's tabulated quadrupole moment Q (Stone, IAEA, INDC(NDS)-0833, 2021).", "Spin–orbit coupling is left out, which can move the gradients at and beside In and Te. In our tests it moved some heavy elements' by next to nothing, and Bi's in Bi₂Se₃ by over half.", "The gradients are those of the magnetic state, whose order, uneven filling of the orbitals or slight distortion can give a site a gradient or an asymmetry that the structure's symmetry forbids. Where it makes a site's atoms differ, the largest is given. An NQR line leaves out the hyperfine field of that order, which would split it.", "The remaining notes are on the crystal's structure and ground state.", "r²SCAN+rVV10 can give a metal moments that are too large, or that the real one lacks, and can choose the wrong order."], "caution": "Some of these results are doubtful; see the notes after them.", "structure": {"cell": {"a": 3.925, "c": 8.34}, "sites": [["In", "1a", 0, 0, 0], ["Ti", "1b", 0, 0, 0.5], ["Te", "2d", "1/3", "2/3", 0.3016]], "relaxed_in": "r²SCAN+rVV10", "starting_structure": "a calculated one from the Alexandria database"}, "values": {"sites": {"In": {"Vzz_1e21_V_per_m2": -0.97, "asymmetry": 0.0, "Vzz_axis": "along c", "isotope": "115In", "quadrupole_coupling_size_MHz": 18.1, "highest_NQR_line_MHz": 3.01}, "Ti": {"Vzz_1e21_V_per_m2": -1.6, "asymmetry": 0.0, "isotope": "49Ti", "quadrupole_coupling_size_MHz": 9.55, "highest_NQR_line_MHz": 2.05}, "Te": {"Vzz_1e21_V_per_m2": 6.34, "asymmetry": 0.0}}}, "ground_state": {"method": "r²SCAN+rVV10", "program": "dft", "energy_above_hull_meV_per_atom": 80, "magnetic_order": "ferromagnetic", "kind_of_order_is_decided_in_this_method": false}, "notes_on_the_results": {"notes": ["By Löwdin's projections, In's p orbital along the axis of Vzz holds 0.42 electrons, and the two across it 0.39 each on average. These counts move charge from anions to cations, so they compare only between sites with like neighbours, and to about 0.03 electron. In our tests an imbalance of under 0.2 electron followed the gradient poorly.", "At Ti and Te, a coarser mesh of k-points may change the gradient by up to a quarter, or by 0.04 × 10²¹ V/m² where it is small.", "The remaining notes are on the crystal's structure and ground state.", "The magnetic order is undecided, since the lowest states are too close to rank with confidence."]}, "run_times": {"this_property": ["r²SCAN+rVV10 single point with electric field gradients, 2 runs (4 atoms, spin-polarised): 38 s (4,320 k-points) and 81 s (11,774 k-points) on 16 vCPUs (AMD EPYC).", "r²SCAN+rVV10 single point (4 atoms, 2,312 k-points, spin-polarised): 30 s on 16 vCPUs (AMD EPYC).", "Together these used 40 vCPU-minutes."]}}